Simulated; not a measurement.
{"formula": "Ca2CuAu", "space_group": "Amm2", "property": "optical response and colour of a metal", "method": {"name": "r²SCAN", "program": "dft", "known_error": "In our tests on 21 metals, its reflectance near 633 nm missed the measured one by 4 percentage points in the median, but by 19 to 28 in copper, TiN and AuAl₂, and in an earlier test by 38 in VN."}, "notes": ["The spectrum is that of independent particles, without local fields or spin–orbit coupling. The free electrons' damping isn't calculated, but taken as 0.1 eV. The transitions between bands are smeared by 0.1 eV, and their lifetimes, which would smooth peaks and dips, are left out.", "A reflectance is a flat surface's at normal incidence, and the colour is that of its mirror reflection in daylight. They and ε are means over polarisations. The film is free-standing and has that mean ε, and the sunlight is AM1.5G. The sphere is far smaller than the wavelength, and a value for a range is a mean over photon energy. The dip is the lowest clear local minimum from 390 to 750 nm, and its place is only rough.", "r²SCAN puts the filled d bands of Cu and Au too high, so any transitions from them begin too low, in a true metal by some tenths of an eV.", "The lowest plasmon is taken as the first energy at which ε₁ rises through zero with an ε₂ under 2, or under 5 if that zero is sharp. The strongest peak of energy loss can lie far higher. Over 8 eV ε₁ often grazes zero, so the plasmon can be many eV wide, and another zero could have counted. Its energy hasn't been tested against measurement."], "values": {"unscreened_plasma_energy_of_free_electrons_eV": 4.7, "least_unscreened_plasma_energy_over_polarisations_eV": 3.98, "polarisation_of_plasmon_and_onset": "along a", "lowest_plasmon_eV": 8.56, "interband_onset_eV": null, "reflectance_percent": {"450 nm": 52, "550 nm": 57, "633 nm": 54, "650 nm": 55}, "permittivity_at_633_nm": {"ε1": -4.6, "ε2": 11}, "dip_in_reflectance": {"wavelength_nm": 630, "reflectance_percent": 54}, "interband_ε2": {"0.5 eV": 39, "0.75 eV": 37, "1 eV": 28, "1.25 eV": 16, "1.5 eV": 12, "2 eV": 11, "3 eV": 5.3, "5 eV": 3.4}, "plasmonic_quality_−ε1/ε2_at_633_nm": 0.41, "colour_CIELAB": {"L*": 80, "a*": -5, "b*": 4, "C*": 6}, "sunlight_absorbed_by_an_opaque_piece_percent": 36, "daylight_through_a_10_nm_film_percent": 37, "width_of_hyperbolic_range_eV": 0.0, "absorption_of_a_small_sphere_in_water_um2_per_um3": {"400 to 700 nm": 34, "700 to 1350 nm": 7.1}, "mean_interband_ε2_from_800_to_2500_nm": 26}, "structure": {"cell": {"a": 4.386, "b": 4.126, "c": 10.823}, "sites": [["Ca", "2a", 0, 0, 0], ["Ca", "2b", 0.5, 0, 0.2843], ["Cu", "2a", 0, 0, 0.7076], ["Au", "2b", 0.5, 0, 0.5744]], "relaxed_in": "r²SCAN", "starting_structure": "a calculated one from the Open Quantum Materials Database"}, "ground_state": {"method": "r²SCAN", "program": "dft", "energy_above_hull_meV_per_atom": 20, "magnetic_order": "none"}, "notes_on_the_results": {"notes": ["The free electrons' plasma energy is 4.70 eV (5.7 along a, 4.2 along b and 4.0 along c). The plasmon is given for light polarised along a, where the crystal conducts best. That polarisation's ε₁ first rises through zero at 6.23 eV, but with an ε₂ of 2.4 that is too damped to count as a plasmon. With such a loss a zero counts only if its width is under a fifth of its energy, and this one's width is 2.34 eV. The lowest zero that is sharp, or has little loss, is the plasmon at 8.56 eV.", "For light polarised along a, the ε₂ of the transitions between bands is already over 1 at 0.3 eV, the lowest energy that is looked at, so no onset is given. A clear window, in which it stays under 1 just above the plasmon, is looked for only where the plasmon lies under 5 eV.", "At 633 nm, depending on the polarisation, it reflects 59% along a, 50% along b and 54% along c, a contrast of 9 points.", "Between 0.5 and 5 eV, a small sphere of it in water absorbs with its most prominent peak at 3.63 eV, where its cross-section for each volume is 89 μm² per μm³ and ε is −3.2 + 3.1i for the polarisation that absorbs most. The sphere's plasmon needs ε₁ near −3.5 and a small ε₂.", "From 3.86 eV to 6.72 eV, ε₁ is negative for one polarisation and positive for another. But to count as hyperbolic it has to be larger in size than ε₂ in both, and no such range is 0.05 eV wide. Within that stretch it comes nearest at 4.09 eV, where ε is −1.4 + 2.7i along a, 1.4 + 2.8i along b and −1.3 + 3.7i along c."]}, "run_times": {"this_property": ["r²SCAN single point with independent-particle optics (4 atoms, 576 k-points, 68 bands, k·p interpolation between the k-points): 80 s on 4 vCPUs (AMD EPYC)."]}}